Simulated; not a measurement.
{"formula": "AgI3O8", "space_group": "Pnc2", "property": "point defect", "of": {"defect": "F on O's site", "site": ["O", "4c", 0.079, 0.2454, 0.4124]}, "method": {"name": "r²SCAN supercell at one k-point, searched from several starting structures in PBEsol, relaxed in VASP, given its energies by single points in our DFT code, corrected for its size, and set against HSE06's band edges", "program": "VASP 6.6.1 for the supercells' structures, with our DFT code for their energies, our DFT code for the band edges and the permittivity, and pydefect 0.10.1 for the correction", "known_error": "Twenty donors' levels were 0.15 eV from measured ones on average, but the seven deeper than 0.1 eV were 0.4 off and the worst 1.4; formation energies were 0.5 eV off for Schottky and Frenkel pairs, nearly all in halides, and a like calculation of neutral oxygen vacancies was 0.8 eV off. All those tests but the oxygen vacancies' had VASP's energies for the supercells, and not our DFT code's. The cells weren't relaxed again in our DFT code, which would usually change the energies only slightly. A capture's relaxation and emission peak are more sensitive to that."}, "notes": ["The remaining notes are on the crystal's structure and ground state.", "r²SCAN puts Cu's and Ag's filled d levels too high, so such a compound's gap is typically 0.8 to 1.5 eV too narrow, and can close.", "With spin–orbit coupling a gap in r²SCAN is usually too narrow, so it needn't be nearer the real one than the gap without."], "caution": "Some of these results are doubtful; see the notes after them.", "structure": {"cell": {"a": 8.19, "b": 8.168, "c": 11.74}, "sites": [["Ag", "2a", 0, 0, 0], ["Ag", "2b", 0.5, 0, 0.028], ["I", "2a", 0, 0, 0.5731], ["I", "2b", 0.5, 0, 0.4507], ["I", "4c", 0.2542, 0.2192, 0.8221], ["I", "4c", 0.2717, 0.7445, 0.705], ["O", "4c", 0.0526, 0.1655, 0.67], ["O", "4c", 0.079, 0.2454, 0.4124], ["O", "4c", 0.2348, 0.5689, 0.6152], ["O", "4c", 0.2336, 0.5903, 0.0877], ["O", "4c", 0.2755, 0.0031, 0.8461], ["O", "4c", 0.3331, 0.5445, 0.8531], ["O", "4c", 0.4188, 0.2387, 0.4379], ["O", "4c", 0.4876, 0.7382, 0.1822]], "relaxed_in": "r²SCAN", "starting_structure": "a measured one from the Crystallography Open Database"}, "values": {"host_band_gap_eV": 3.73, "stable_charges": [1, -1], "transition_levels": [{"charges": "+1/-1", "above_valence_band_eV": 1.97, "below_conduction_band_eV": 1.76}], "formation_energy_with_fermi_level_at_valence_band_top_eV": {"+1": -0.89, "0": 1.33, "-1": 3.05}, "formation_energy_with_fermi_level_in_mid_gap_eV": 0.98, "growth_for_these_energies": {"chemical_potentials_from_elements_at_0_K_eV": {"F": -1.93, "O": 0.0}, "in_equilibrium_with": ["solid AgIO₃ from the Materials Project", "solid IO₂F from the Materials Project"]}, "capture_of_a_carrier": {"charge_before": 0, "captures": "electron", "zero_phonon_line_eV": 2.0, "relaxation_energy_eV": 0.83, "mean_phonon_energy_meV": 43, "huang_rhys_factor": null, "classical_barrier_to_nonradiative_capture_eV": 0.42, "emission_peak_if_radiative_eV": 1.18, "emission_width_at_300_K_eV": 0.54}}, "ground_state": {"method": "r²SCAN", "program": "our DFT code", "energy_above_hull_meV_per_atom": 0, "magnetic_order": "none"}, "notes_on_the_results": {"notes": ["Charges from +1 to −1 were calculated, in a supercell of 96 atoms whose images lie 11.6 Å apart. There, at one mean-value k-point, away from Γ, VASP relaxed twelve defect structures with PBEsol, and then, with r²SCAN, the best at each charge that the defect held. A relaxation stops, often at its first step in the second functional, once it is predicted to gain under 4 meV more in the first or 8 meV in the second, and that gain is counted. One that runs out of steps may have up to 50 meV left. The size correction (after Kumagai and Oba) uses a static permittivity of 8 to 22 by axis. Of three sites it is on the one that is lowest at a charge of +1, by 0.30 and 0.35 eV in PBEsol. Its other charges were started only there, and on another site its levels may differ. Of the eight sites that O has, only three were calculated.", "Aligned by the mean electrostatic potential, HSE06's valence-band top lies 0.85 eV below r²SCAN's, and its conduction-band bottom 0.33 eV above r²SCAN's, whose gap is 2.55 eV with the supercell's settings. These values leave out spin–orbit coupling, which narrows the ground state's gap by 0.22 eV. Unless it is said below, a deep level stays put while those edges move, so its depth changes by that edge's shift.", "The formation energies and levels are from single points in our DFT code with r²SCAN, at the same k-point, on the structures that VASP relaxed: the perfect cell's and the defect's at charges of +1, 0 and −1, and also as the trapped hole distorts it. The elements' energies are our DFT code's too, as the chemical potentials are. The structures, the spins, the orbitals that decide which states count and the relaxation that follows a capture are VASP's. So are r²SCAN's own gap and band edges above, and the energy by which the perfect crystal traps a carrier, which therefore compares only roughly with the energies here.", "The level (+1/−1) takes more than one electron at once (negative U), and there the charge 0 lies 0.25 eV higher.", "At a charge of +1, it has 1 I at 1.98 Å, where O had 1 I at 1.81 Å. At a charge of −1, it has 1 I at 2.13 Å, 1 Ag at 2.40 Å and 1 O at 2.59 Å, where O had 1 I at 1.81 Å and 1 Ag at 2.41 Å (of which 1 I is now 3.02 Å away), and lies 0.9 Å off the site.", "By these energies the crystal can't form from I₂ and O₂ at 1000 K and 1 bar (−1.06 eV for I and −1.10 eV for O), so the growth that needs the least of those gases is taken, whether or not it is the best.", "At a charge of 0 the defect can capture an electron from the conduction-band bottom, which frees 2.00 eV. The atoms then move, by 6.3 amu^½ Å in mass-weighted distance, and give 0.83 eV to phonons, so the emission peaks at 1.18 eV. Of that relaxation, 0.29 eV is the correction for the cell's size, mostly for the ions' polarisation beyond it. The motion and its forces are only those within the cell. By the forces that set off that motion, the phonons' mean energy is 43 meV, and so the Huang–Rhys factor is 19. That makes the band 0.44 eV wide at half its height in the cold, and 0.54 eV at 300 K. The two states' parabolas cross 0.42 eV up, which is the classical barrier to capture without light. Any error in HSE06's gap passes into these energies. This capture is at the level (0/−1), 1.72 eV above the valence-band top and 2.00 eV below the conduction-band bottom. That isn't among the levels above, since the state at a charge of 0 misses being stable by 0.25 eV where it comes nearest. In that state, with one unpaired electron and 75% of the atoms' spin on one I, one O and one Ag, it has 2 I at 2.29 to 2.70 Å, 1 Ag at 2.32 Å and 1 O at 2.70 Å, where O had 1 I at 1.81 Å and 1 Ag at 2.41 Å, and lies 0.6 Å off the site. Stiff modes rule the phonons' mean energy, and far softer ones the atoms' motion, so that Huang–Rhys factor can't be trusted. The electron is taken from its band's edge, though by this method it first traps itself in this crystal, by 1.18 eV, which would lower the zero-phonon line by as much. In our tests in GaN, this method's emission peaks were 0.15 to 0.9 eV too low.", "With the Fermi level less than 0.89 eV above the valence-band top, or less than 0.68 eV below the conduction-band bottom, its energy is below zero, so it would form until it had pushed the Fermi level back.", "Only the nearest neighbours are listed, so longer bonds may be left out. HSE06 often makes so wide a gap too narrow, by a few tenths of an eV or, in the widest, by over 2 eV, so levels may lie further from one edge or both than is given, and one just inside the true gap may be missed. The edges' error also passes into the formation energies of charged states, and of those with a shallow or localised carrier.", "The remaining notes are on the crystal's structure and ground state.", "The ground state's band edges weren't searched for again with spin–orbit coupling, so its gap with that may be too wide."]}, "run_times": {"this_property": ["Our DFT code, r²SCAN single point (48 atoms, 18 k-points): 40 s on 4 vCPUs (AMD EPYC).", "Our DFT code, HSE06 single point with band energies (48 atoms, 18 k-points, bands at 2 k-points): 9.1 min on 32 vCPUs (AMD EPYC).", "Our DFT code, r²SCAN single point with band energies (48 atoms, 24 k-points, bands at 4 k-points): 23 s on 16 vCPUs (AMD EPYC).", "Our DFT code, r²SCAN DFPT Γ-point phonons, permittivity and Born charges with their ground state (48 atoms, 24 k-points, further k-points of its own for the field's response): 8.5 min on 16 vCPUs (AMD EPYC).", "pydefect, finite-size charge corrections, 18 runs: 2 to 6 s each on 4 vCPUs, summing to 48 s.", "Our DFT code, r²SCAN single point, 5 runs (96 atoms, 1 k-point): from 49 s (charged cell) to 4.1 min (spin-polarised) on 4 vCPUs (Intel Xeon), summing to 11 min.", "Our DFT code, r²SCAN single point with band energies (48 atoms, 24 k-points, bands at 12 k-points): 78 s on 4 vCPUs (Intel Xeon).", "Its runs, timed or not, include those on the perfect crystal, and any on an element, but not those behind its hull of competing phases."]}}